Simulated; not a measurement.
{"series": "Selective deposition: MoO₂Cl₂ [dichlorodioxomolybdenum], after SiMe₂(NMe₂)₂ [bis(dimethylamino)dimethylsilane], on two surfaces. The first is bare Mo(110), and the second is each member in turn", "what_changes": "the second surface", "about": "These values are gathered from the members' own records, and the series may have further members that aren't given here. A pair of members is compared in the methods that have both. The methods disagree on it if two put it in opposite orders, each by more than any stated margin, and it's otherwise too close to tell if one is within that margin. Signs are counted likewise. A percentage is null where the mean size is within the margin. Agreement between methods doesn't show that they're right.", "quantities": [{"quantity": "the inhibitor's binding energy on the first clean surface less that on the second, in eV, which is negative where the first binds it more strongly", "methods_and_checks": ["Plane-wave PAW DFT, on periodic slabs. Learned potentials quenched any glass and proposed the poses and paths, and r²SCAN+rVV10 refined the lowest, so it gives the structures, bond lengths and charges. The other functionals' energies are single points on those structures, with hybrids only where the slab has a gap. A lower pose or path may exist, and only a few sorts of first reaction were searched. This method's transition states missed our check against measurements: r²SCAN+rVV10 put 18 of 19, mostly of small molecules on silicon and metals, lower against the gas than experiments do, and was off by 0.38 eV on average (76% of their mean size, or 3.7 decades in a rate at 250 °C), and rev-vdW-DF2 by 0.30 eV (59%). A second check judged r²SCAN+rVV10's mean errors by pass marks that we fixed beforehand. Its measurements are mostly of small molecules, and its desorptions mostly of weakly bound ones, near 200 K. The 55 free-energy barriers to desorption from metals were 22% off, mostly too high, which passes, but is no better than guessing one value for all (rev-vdW-DF2 was 30% off, mostly too low, and misses). Without Au and Ag r²SCAN+rVV10's error is 32%, which would miss. The 31 on bare oxides and graphite were 18% off, which passes (rev-vdW-DF2 was 29% off, and misses). The 20 prefactors of desorption were 1.5 decades off, mostly too high, which only just passes, but is no better than guessing one value for all. The 16 free-energy barriers to a first reaction on metals were 26% off, mostly too low, which misses (rev-vdW-DF2 was 26% off, mostly too low, and misses). The 14 free-energy barriers to a layer's decomposition on metals were 51% off, mostly too high, which misses, and is no better than guessing one value for all (rev-vdW-DF2 was 50% off, and misses). The worst was four times too high, in a perfect layer that left its fragments no free site, and 3 more layers gave no value. The 10 chances that a precursor reacts at a collision were 4.2 decades off, too high in 8, which misses, and is no better than guessing one value for all (rev-vdW-DF2 was 4.0 decades off, too high in 8, and misses). About half of those references are our estimates from the dose that saturates a face, whereas the calculation is for its best site. The 12 chances that H₂ or CH₄ reacts at a collision with a metal were 1.6 decades off, too high in 12, which passes (rev-vdW-DF2 was 1.0 decades off, too high in 10, and passes). The 43 full layers' densities were 27% off, which misses. On metals the outcome was right for 42 of 43 molecules that react on heating, and 18 of 27 that leave whole, which misses. Another 5 of its slowest cases hadn't ended. No rate was checked for a precursor of Mo, Ru or Hf, on a native oxide, or for any precursor on a layer. These are calculated steps on ideal slabs, and no forecast of whether or where a film grows, even where the methods agree. A rule that we built on such steps called 22 of 50 published cases of selective deposition rightly (44%), where always saying “no selectivity” gets 25."], "members": [{"member": "AlN(0001), with NH₂ on three in four of the top Al atoms and NH₃ on the rest", "note": "Its binding on Mo(110) has these doubts. The bound molecule comes within 3.0 Å of its periodic image, so its energy includes that contact.", "r²SCAN+rVV10": -1.22, "rev-vdW-DF2": -1.03, "optB88-vdW": -0.7}, {"member": "amorphous HfO₂ with 6.7 OH per nm²", "note": "Its binding on Mo(110) has these doubts. The bound molecule comes within 3.0 Å of its periodic image, so its energy includes that contact.", "r²SCAN+rVV10": -0.6, "rev-vdW-DF2": -0.6, "optB88-vdW": -0.2}, {"member": "amorphous SiO₂ with 4.1 OH per nm²", "note": "Its binding on Mo(110) has these doubts. The bound molecule comes within 3.0 Å of its periodic image, so its energy includes that contact.", "r²SCAN+rVV10": -0.54, "rev-vdW-DF2": -0.32, "optB88-vdW": -0.01}, {"member": "amorphous Ta₂O₅ with 4.7 OH per nm²", "note": "Its binding on Mo(110) has these doubts. The bound molecule comes within 3.0 Å of its periodic image, so its energy includes that contact.", "r²SCAN+rVV10": -0.42, "rev-vdW-DF2": -0.31, "optB88-vdW": 0.05}, {"member": "amorphous TiO₂ with 4.1 OH per nm²", "note": "Its binding on Mo(110) has these doubts. The bound molecule comes within 3.0 Å of its periodic image, so its energy includes that contact.", "r²SCAN+rVV10": -0.45, "rev-vdW-DF2": -0.4, "optB88-vdW": -0.05}, {"member": "hydroxylated monoclinic ZrO₂(-111), with 4.5 bridging OH per nm²", "note": "Its binding on Mo(110) has these doubts. The bound molecule comes within 3.0 Å of its periodic image, so its energy includes that contact. Its binding on ZrO₂ has these doubts. The face has rearranged under the bound molecule, in that 1 of its Zr–O bonds parted. The binding includes that, and no barrier to it was searched for.", "r²SCAN+rVV10": -0.25, "rev-vdW-DF2": -0.27, "optB88-vdW": 0.11}, {"member": "methylated amorphous SiO₂ (a model of SiOCH), with 2.8 Si–CH₃ and 1.4 OH per nm²", "note": "Its binding on Mo(110) has these doubts. The bound molecule comes within 3.0 Å of its periodic image, so its energy includes that contact.", "r²SCAN+rVV10": -0.92, "rev-vdW-DF2": -0.69, "optB88-vdW": -0.36}, {"member": "β-Si₃N₄(0001) with 6.0 OH and 6.0 NH per nm²", "note": "Its binding on Mo(110) has these doubts. The bound molecule comes within 3.0 Å of its periodic image, so its energy includes that contact.", "r²SCAN+rVV10": -0.85, "rev-vdW-DF2": -0.64, "optB88-vdW": -0.32}], "agreement": {"margin": 0.05, "all methods": {"on_each_member's_sign": {"agree": 4, "disagree": 1, "too_close_to_tell": 3}, "on_each_pair's_order": {"agree": 21, "disagree": 1, "too_close_to_tell": 6}}, "rev-vdW-DF2 against r²SCAN+rVV10": {"on_each_member's_sign": {"agree": 8, "disagree": 0}, "on_each_pair's_order": {"agree": 21, "disagree": 1, "too_close_to_tell": 6}, "mean_difference": 0.124, "mean_absolute_difference_as_percent_of_the_mean_size": 19.6, "mean_absolute_difference_in_changes_between_members_as_percent_of_their_mean_size": 32.3}, "optB88-vdW against r²SCAN+rVV10": {"on_each_member's_sign": {"agree": 4, "disagree": 1, "too_close_to_tell": 3}, "on_each_pair's_order": {"agree": 25, "disagree": 0, "too_close_to_tell": 3}, "mean_difference": 0.471, "mean_absolute_difference_as_percent_of_the_mean_size": 71.8, "mean_absolute_difference_in_changes_between_members_as_percent_of_their_mean_size": 23.6}}}]}